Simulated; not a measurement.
{"formula": "La5Sc2Mg", "space_group": "I4mm", "property": "plasma frequency and Fermi velocity", "method": {"name": "r²SCAN", "program": "The DFT code and BoltzTraP2 26.3.1", "known_error": "In our tests on 28 metals, its plasma frequencies missed the measured ones by 13% in the median and were mostly too high, most of all in the magnets Fe and FeSn, at 1.7 and 2.6 times the measured."}, "notes": ["BoltzTraP2 interpolated the bands from 550 irreducible k-points. The sums over the Fermi surface are at 300 K, without spin–orbit coupling. The plasma frequency is Drude's, unscreened. All electrons are taken to have one mean free path λ, which isn't calculated. Correlations that make electrons heavier are left out."], "caution": "The crystal's structure or ground state is in some doubt; see the notes after the results.", "structure": {"cell": {"a": 7.295, "c": 9.589}, "sites": [["La", "2a", 0, 0, 0], ["La", "8c", 0.2272, 0.2272, 0.2926], ["Sc", "4b", 0, 0.5, 0.0397], ["Mg", "2a", 0, 0, 0.5646]], "relaxed_in": "r²SCAN", "starting_structure": "a calculated one from the Alexandria database"}, "values": {"plasma_frequency_eV": 2.5, "rms_fermi_velocity_1e5_m_per_s": 2.85, "resistivity_times_mean_free_path_1e-16_ohm_m2": 24.3, "lowest_plasma_frequency_eV": 2.46, "highest_plasma_frequency_eV": 2.51, "resistivity_times_mean_free_path_along_best_axis_1e-16_ohm_m2": 23.9, "resistivity_times_mean_free_path_along_worst_axis_1e-16_ohm_m2": 24.5}, "ground_state": {"method": "r²SCAN", "program": "dft", "energy_above_hull_meV_per_atom": 89, "magnetic_order": "none"}, "notes_on_the_results": {"notes": ["The plasma frequency is 2.51 eV in the ab plane and 2.46 along c, with a root mean square of 2.50. On their own k-mesh, these sums have 0.94 states per eV and atom at the Fermi level.", "The resistivity times λ is 24.5 × 10⁻¹⁶ Ω m² in the ab plane and 23.9 along c, with a harmonic mean of 24.3.", "The remaining notes are on the crystal's structure and ground state.", "The crystal's relaxation moved far from the starting structure."]}, "run_times": {"this_property": ["r²SCAN single point with band energies (8 atoms, 192 k-points, bands at 40 k-points): 41 s on 4 vCPUs (Intel Xeon).", "r²SCAN single point with band energies, 6 runs (8 atoms, 192 k-points): from 17 s (bands at 102 k-points) to 50 s (bands at 320 k-points) on 16 vCPUs, summing to 2.9 min.", "BoltzTraP2, band interpolation and Boltzmann transport, 4 runs (8 atoms, 8 bands): from 3 s (40 irreducible k-points) to 5 s (550 irreducible k-points) on 4 vCPUs (Intel Xeon), summing to 14 s.", "Together these used 50 vCPU-minutes."]}}